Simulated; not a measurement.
{"formula": "Rh5In2As", "space_group": "Pbam", "property": "optical response and colour of a metal", "method": {"name": "r²SCAN", "program": "dft", "known_error": "In our tests on 21 metals, its reflectance near 633 nm missed the measured one by 4 percentage points in the median, but by 19 to 28 in copper, TiN and AuAl₂, and in an earlier test by 38 in VN."}, "notes": ["The spectrum is that of independent particles, without local fields or spin–orbit coupling. The free electrons' damping isn't calculated, but taken as 0.1 eV. The transitions between bands are smeared by 0.1 eV, and their lifetimes, which would smooth peaks and dips, are left out.", "A reflectance is a flat surface's at normal incidence, and the colour is that of its mirror reflection in daylight. They and ε are means over polarisations. The film is free-standing and has that mean ε, and the sunlight is AM1.5G. The sphere is far smaller than the wavelength, and a value for a range is a mean over photon energy.", "The lowest plasmon is taken as the first energy at which ε₁ rises through zero with an ε₂ under 2, or under 5 if that zero is sharp. The strongest peak of energy loss can lie far higher. Over 8 eV ε₁ often grazes zero, so the plasmon can be many eV wide, and another zero could have counted. Its energy hasn't been tested against measurement."], "structure": {"cell": {"a": 5.537, "b": 10.536, "c": 4.198}, "sites": [["Rh", "2a", 0, 0, 0], ["Rh", "4g", 0.1079, 0.2732, 0], ["Rh", "4h", 0.1628, 0.5991, 0.5], ["In", "4h", 0.1338, 0.8534, 0.5], ["As", "2c", 0, 0.5, 0]], "relaxed_in": "r²SCAN", "starting_structure": "a guess, made by putting other elements into another crystal's structure, and relaxing or resizing it with learned potentials"}, "values": {"unscreened_plasma_energy_of_free_electrons_eV": 2.48, "least_unscreened_plasma_energy_over_polarisations_eV": 2.04, "polarisation_of_plasmon_and_onset": "along c", "lowest_plasmon_eV": 18.53, "interband_onset_eV": null, "reflectance_percent": {"450 nm": 53, "550 nm": 60, "633 nm": 64, "650 nm": 64}, "permittivity_at_633_nm": {"ε1": -7.8, "ε2": 27}, "interband_ε2": {"0.5 eV": 54, "0.75 eV": 51, "1 eV": 45, "1.25 eV": 41, "1.5 eV": 35, "2 eV": 25, "3 eV": 11, "5 eV": 7.9}, "plasmonic_quality_−ε1/ε2_at_633_nm": 0.29, "colour_CIELAB": {"L*": 82, "a*": 0, "b*": 7, "C*": 7}, "sunlight_absorbed_by_an_opaque_piece_percent": 40, "daylight_through_a_10_nm_film_percent": 21, "width_of_hyperbolic_range_eV": 0.0, "absorption_of_a_small_sphere_in_water_um2_per_um3": {"400 to 700 nm": 16, "700 to 1350 nm": 3.6}, "mean_interband_ε2_from_800_to_2500_nm": 45}, "ground_state": {"method": "r²SCAN", "program": "dft", "energy_above_hull_meV_per_atom": 71, "magnetic_order": "none"}, "notes_on_the_results": {"notes": ["The free electrons' plasma energy is 2.48 eV (2.0 along a, 2.1 along b and 3.1 along c). The plasmon is given for light polarised along c, where the crystal conducts best. That polarisation's ε₁ first rises through zero at 0.69 eV, but with an ε₂ of 42 that is too damped to count as a plasmon. The lowest zero that is sharp, or has little loss, is the plasmon at 18.53 eV.", "For light polarised along c, the ε₂ of the transitions between bands is already over 1 at 0.3 eV, the lowest energy that is looked at, so no onset is given. A clear window, in which it stays under 1 just above the plasmon, is looked for only where the plasmon lies under 5 eV.", "At 633 nm, depending on the polarisation, it reflects 61% along a, 67% along b and 65% along c, a contrast of 6 points.", "The absorption of a small sphere of it in water has no strong, clear peak between 0.5 and 5 eV, but rises to 50 μm² per μm³ by 5 eV. The sphere's plasmon needs ε₁ near −3.5 and a small ε₂.", "From 5.72 eV to 6.45 eV, ε₁ is negative for one polarisation and positive for another, and that is the widest of several such stretches. But to count as hyperbolic it has to be larger in size than ε₂ in both, and no such range is 0.05 eV wide. Within that stretch it comes nearest at 6.24 eV, where ε is 0.64 + 6.6i along a, −0.63 + 6.9i along b and −0.16 + 6.1i along c."]}, "run_times": {"this_property": ["r²SCAN single point with independent-particle optics (16 atoms, 240 k-points, 120-point k-mesh for the optics, 254 bands, k·p interpolation between the k-points): 3.0 min on 4 vCPUs (Intel Xeon)."]}}